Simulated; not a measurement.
{"material": "amorphous SiO₂/largely crystalline HfO₂ with an oxide layer of 75% W and 25% Yb", "family": "dipole layers between amorphous silica and largely crystalline hafnia", "design": {"dopant": "W", "codopant": "Yb", "share": 25}, "added_cations_1e14_per_cm2": {"W": 5.44, "Yb": 1.81}, "method": "Learned potentials made this structure. NEP89 quenched the two films, and PET-MAD relaxed them, and then, with every mass set to 25 u, melted the middle of the stack at 5000 K, held it at 3200 K for 4.5 ps, cooled it to 1400 K in 9 ps and then to 100 K, and relaxed it. r²SCAN in VASP at 420 eV (PAW, Γ point, dipole correction) then relaxed it for up to 12 steps, towards 0.12 eV/Å. Atoms tagged 0 stayed where the potentials put them, and those tagged 2 moved as one body. A threshold shift is the vacuum step of a blank, which is the same stack with a layer of HfO₂, less this stack's. The learned potential is poor for open 4f shells, so it melted Lu in place of Yb, and only the DFT relaxation tells the two apart. There Yb is trivalent, with its 4f electrons held in the core, so their levels are left out of the gap. Our DFT code has no PAW file of Eu, Gd or Yb with 4f in the core, so VASP calculated these cells. The undoped ones are our DFT code's.", "check_against_measurements": "This method missed its check: for six elements, differences between mean shifts were 0.32 V off, where 0.25 was allowed and predicting no change gives 0.44. That supports a large change's direction, and not its size. The other quantities are unchecked. No measured shift was compared for W. No measured shift was compared for Yb.", "limits": "There is no silicon channel, gate metal or fixed charge, and the layer was put at the interface by hand. The potentials have no explicit long-range electrostatics. PET-MAD's energies favour large dipoles more than r²SCAN's do, so it probably exaggerates differences between layers. The slab's free faces can set its gap. The melt's height is fixed by an assumed volume for each oxide, which the added thickness mostly repeats.", "note": "This is one small glass. Its step scatters from glass to glass by 0.6 to 1.2 V, depending on the layer, so only the mean of many is a prediction. A state's shares are of its weight inside VASP's PAW spheres, and another division would give other shares.", "zero_of_the_shifts": "The blank only adds HfO₂ to HfO₂, which should shift nothing, yet its vacuum step lies 0.26 ± 0.05 V from that of the stack with no layer, for an unknown cause. So the zero of these shifts is unsure by about that much, and those from the blank were mostly more negative than the measured ones. This layer's mean shift is negative from the blank and positive from the stack with no layer, so the calculation doesn't show which way it moves a threshold.", "threshold_shift_of_all_cells_V": {"mean": -0.183, "standard_error": 0.09, "cells": 126, "mean_from_the_stack_with_no_layer": 0.083}, "r2SCAN": {"vacuum_step_hafnia_less_silica_eV": -1.072, "slab_gap_eV": 3.017, "highest_filled_state_shares": {"O": 0.94, "Si": 0.0, "Hf": 0.06, "Yb": 0.0, "W": 0.0}, "lowest_empty_state_shares": {"O": 0.23, "Si": 0.01, "Hf": 0.02, "Yb": 0.0, "W": 0.73}, "threshold_shift_V": -0.293, "largest_force_left_eV_per_angstrom": 0.144, "dopants": {"W": {"effective_coordination_number": 4.34, "oxygen_bond_angstrom": 1.83, "share_of_its_oxygens_on_Si": 0.23, "share_of_its_oxygens_on_Hf": 0.46}, "Yb": {"effective_coordination_number": 5.54, "oxygen_bond_angstrom": 2.217, "share_of_its_oxygens_on_Si": 0.42, "share_of_its_oxygens_on_Hf": 0.33}}, "Si_O_Si_bridges": 44, "oxygens_on_one_Si": 9, "O_O_bonds": 0}, "structure_from_the_learned_potentials": {"cell_angstrom": [10.5, 10.5, 30.0], "elements": "O O O O O Si Si O Si Si Si Si O O O O O O Si O O O Si O Si Si O Si Si O O O O O O Si O O O O Si O O O O Si Si Si O O O Si Si Si O O O O O O O Si O O O Si O O Si Si O O Hf O O O Hf Hf O O O O Hf O O Hf O O Hf O Hf O O O Hf O O O O O Hf Hf O O O O O O O Hf O O O O O O O Hf Hf Hf Hf O O O O O Hf O O Hf Hf O O Hf Hf O O Hf Hf O Hf Hf O O O O O O Yb W O O O O W O W W O O Yb O O O O O W W O O O O O", "tags": "00011101110100101100001110110011101000110001010010101100001001111000111112211211212111211122221112222112222221121112112221112222221211211211122111111111111111111111111111111", "positions_angstrom": [[0.65, 7.372, 8.493], [7.923, 1.244, 8.722], [8.606, 9.774, 5.709], [1.617, 3.512, 12.378], [1.322, 1.409, 11.296], [7.57, 7.001, 9.875], [7.054, 9.508, 6.152], [4.46, 0.406, 15.029], [8.579, 2.654, 9.008], [4.868, 7.693, 11.108], [3.577, 5.791, 7.084], [4.615, 1.129, 13.57], [9.646, 9.429, 8.017], [1.666, 3.479, 5.157], [8.979, 7.785, 10.015], [0.365, 2.667, 7.255], [9.724, 4.32, 11.671], [3.636, 1.306, 10.603], [6.63, 6.561, 6.887], [2.725, 1.775, 6.779], [2.504, 6.864, 6.485], [7.392, 6.573, 8.332], [2.732, 2.424, 11.443], [10.01, 2.036, 9.611], [6.378, 3.609, 14.064], [6.426, 0.661, 8.459], [5.812, 0.334, 9.887], [8.124, 4.368, 11.474], [10.016, 9.482, 6.449], [9.395, 3.806, 5.384], [7.385, 4.009, 12.859], [7.826, 3.34, 10.267], [9.774, 0.509, 13.352], [0.58, 0.2, 6.266], [5.036, 0.054, 12.451], [1.262, 1.297, 7.268], [8.175, 3.65, 7.697], [7.003, 2.709, 5.458], [6.835, 3.69, 15.574], [6.244, 7.826, 10.263], [0.353, 3.848, 6.108], [1.536, 0.612, 8.697], [5.041, 6.431, 7.176], [3.298, 3.73, 10.565], [3.737, 4.37, 6.338], [9.231, 9.611, 13.844], [5.783, 1.675, 5.767], [3.136, 2.977, 5.773], [4.983, 4.579, 13.919], [4.432, 2.27, 5.04], [3.256, 1.909, 13.024], [7.929, 3.869, 6.111], [2.957, 5.272, 10.134], [0.544, 0.802, 9.987], [6.676, 9.743, 7.725], [6.801, 7.912, 5.982], [5.627, 1.62, 7.402], [6.175, 0.134, 5.326], [2.488, 8.075, 13.066], [0.434, 5.36, 6.725], [0.163, 8.031, 6.032], [10.181, 8.529, 9.237], [0.154, 9.724, 10.285], [6.834, 7.42, 21.359], [9.304, 9.556, 15.492], [0.928, 6.899, 6.938], [2.892, 5.455, 8.516], [7.207, 5.324, 6.0], [4.584, 0.056, 10.881], [0.721, 4.802, 11.978], [1.468, 5.558, 10.75], [9.139, 4.218, 17.037], [9.572, 1.183, 18.706], [1.454, 0.238, 22.947], [10.198, 8.344, 24.957], [7.846, 8.163, 19.2], [8.232, 8.873, 17.24], [3.201, 1.655, 23.43], [5.056, 7.614, 19.388], [0.782, 0.803, 19.95], [6.702, 0.285, 24.902], [5.011, 0.38, 17.859], [10.199, 6.903, 23.433], [10.263, 8.4, 13.388], [2.887, 4.373, 20.44], [9.223, 4.602, 21.073], [4.95, 8.018, 23.143], [2.993, 9.56, 20.423], [1.137, 9.349, 19.755], [8.484, 0.444, 20.261], [4.95, 9.491, 24.532], [8.461, 5.49, 22.948], [3.2, 0.286, 24.903], [8.447, 8.016, 23.146], [6.605, 1.105, 19.411], [1.868, 0.571, 15.158], [2.433, 5.927, 14.878], [6.696, 8.344, 24.96], [4.95, 2.769, 23.14], [6.702, 5.534, 24.902], [4.951, 4.241, 24.531], [1.463, 2.728, 20.37], [1.116, 7.2, 19.215], [10.203, 5.535, 24.907], [3.201, 5.536, 24.905], [3.201, 8.346, 24.958], [8.462, 0.238, 22.948], [1.453, 5.488, 22.948], [10.203, 0.284, 24.905], [10.214, 6.0, 18.253], [10.2, 2.808, 21.364], [8.451, 2.767, 23.145], [5.382, 2.786, 18.999], [10.172, 8.919, 20.992], [7.784, 0.224, 17.855], [1.45, 8.016, 23.147], [4.38, 4.858, 16.751], [1.715, 5.986, 20.791], [3.199, 6.906, 23.432], [6.698, 6.905, 23.433], [1.451, 9.491, 24.533], [9.371, 7.225, 17.07], [6.026, 5.08, 20.268], [3.215, 2.236, 16.975], [4.955, 0.242, 22.947], [10.202, 3.094, 24.954], [8.451, 9.49, 24.532], [6.699, 3.095, 24.956], [1.453, 2.766, 23.143], [1.453, 4.24, 24.532], [8.228, 9.165, 21.082], [3.203, 3.094, 24.957], [3.292, 7.067, 21.376], [4.818, 3.351, 20.823], [6.7, 1.657, 23.432], [8.067, 2.586, 18.842], [10.213, 9.677, 18.134], [8.454, 4.24, 24.532], [4.612, 8.762, 21.028], [7.48, 6.519, 14.201], [0.667, 10.055, 16.309], [10.202, 1.653, 23.431], [4.952, 5.491, 22.946], [3.257, 2.036, 21.231], [6.172, 9.918, 20.543], [2.349, 10.051, 17.573], [8.498, 5.506, 19.446], [6.402, 2.101, 21.27], [0.962, 1.71, 13.626], [3.655, 0.607, 16.744], [10.217, 6.303, 21.452], [6.628, 6.128, 17.772], [0.521, 3.311, 14.957], [1.088, 4.91, 17.163], [0.175, 3.389, 16.706], [0.414, 4.619, 19.867], [6.535, 7.916, 14.173], [4.145, 5.584, 15.208], [4.029, 6.343, 10.759], [0.554, 5.843, 13.21], [6.841, 3.952, 17.643], [7.724, 9.146, 13.388], [10.166, 1.444, 16.639], [0.7, 2.655, 18.418], [6.786, 8.663, 15.832], [5.833, 2.148, 13.683], [1.223, 7.408, 13.977], [6.564, 6.639, 19.483], [4.031, 9.029, 10.691], [5.378, 7.714, 12.68], [4.918, 7.182, 15.203], [1.243, 8.186, 15.614], [7.627, 5.806, 10.956]]}, "structure_after_r2SCAN": {"cell_angstrom": [10.5, 10.5, 30.0], "elements": "O O O O O Si Si O Si Si Si Si O O O O O O Si O O O Si O Si Si O Si Si O O O O O O Si O O O O Si O O O O Si Si Si O O O Si Si Si O O O O O O O Si O O O Si O O Si Si O O Hf O O O Hf Hf O O O O Hf O O Hf O O Hf O Hf O O O Hf O O O O O Hf Hf O O O O O O O Hf O O O O O O O Hf Hf Hf Hf O O O O O Hf O O Hf Hf O O Hf Hf O O Hf Hf O Hf Hf O O O O O O Yb W O O O O W O W W O O Yb O O O O O W W O O O O O", "tags": "00011101110100101100001110110011101000110001010010101100001001111000111112211211212111211122221112222112222221121112112221112222221211211211122111111111111111111111111111111", "positions_angstrom": [[0.65, 7.372, 8.493], [7.923, 1.244, 8.722], [8.606, 9.774, 5.709], [1.505, 3.652, 12.273], [1.315, 1.482, 11.272], [7.532, 7.072, 9.853], [7.054, 9.508, 6.152], [4.289, 0.685, 15.005], [8.563, 2.664, 9.015], [4.838, 7.835, 11.0], [3.577, 5.791, 7.084], [4.522, 1.321, 13.532], [9.646, 9.429, 8.017], [1.666, 3.479, 5.157], [8.972, 7.795, 10.01], [0.365, 2.667, 7.255], [9.667, 4.53, 11.552], [3.618, 1.45, 10.574], [6.63, 6.561, 6.887], [2.725, 1.775, 6.779], [2.504, 6.864, 6.485], [7.392, 6.573, 8.332], [2.691, 2.556, 11.406], [10.0, 2.05, 9.604], [6.281, 3.8, 13.993], [6.426, 0.661, 8.459], [5.798, 0.414, 9.896], [8.062, 4.464, 11.429], [10.016, 9.482, 6.449], [9.395, 3.806, 5.384], [7.375, 4.145, 12.851], [7.813, 3.365, 10.271], [9.695, 0.712, 13.199], [0.58, 0.2, 6.266], [4.917, 0.183, 12.457], [1.262, 1.297, 7.268], [8.175, 3.65, 7.697], [7.003, 2.709, 5.458], [6.664, 3.908, 15.52], [6.233, 7.966, 10.183], [0.353, 3.848, 6.108], [1.536, 0.612, 8.697], [5.041, 6.431, 7.176], [3.309, 3.867, 10.599], [3.737, 4.37, 6.338], [9.096, 9.829, 13.684], [5.783, 1.675, 5.767], [3.136, 2.977, 5.773], [4.913, 4.806, 13.793], [4.432, 2.27, 5.04], [3.176, 2.109, 12.987], [7.929, 3.869, 6.111], [2.952, 5.383, 10.126], [0.54, 0.823, 9.986], [6.676, 9.743, 7.725], [6.801, 7.912, 5.982], [5.627, 1.62, 7.402], [6.175, 0.134, 5.326], [2.336, 8.362, 12.962], [0.434, 5.36, 6.725], [0.163, 8.031, 6.032], [10.186, 8.535, 9.242], [0.163, 9.738, 10.286], [6.373, 7.783, 21.121], [9.094, 9.832, 15.332], [0.928, 6.899, 6.938], [2.892, 5.455, 8.516], [7.207, 5.324, 6.0], [4.535, 0.181, 10.861], [0.657, 4.984, 11.911], [1.466, 5.717, 10.712], [8.9, 4.551, 16.881], [9.212, 1.552, 18.531], [1.018, 0.625, 22.698], [9.762, 8.731, 24.709], [7.465, 8.559, 19.003], [7.954, 9.256, 17.089], [2.765, 2.042, 23.182], [4.659, 8.027, 19.099], [0.372, 1.158, 19.798], [6.267, 0.672, 24.653], [4.662, 0.706, 17.783], [9.763, 7.29, 23.185], [10.094, 8.577, 13.277], [2.482, 4.723, 20.252], [8.811, 4.964, 20.842], [4.514, 8.405, 22.895], [2.604, 9.923, 20.269], [0.749, 9.713, 19.617], [8.107, 0.787, 20.048], [4.515, 9.878, 24.284], [8.025, 5.877, 22.699], [2.764, 0.673, 24.655], [8.011, 8.403, 22.897], [6.246, 1.455, 19.224], [1.698, 0.794, 15.103], [2.338, 6.188, 14.76], [6.261, 8.731, 24.711], [4.514, 3.156, 22.892], [6.266, 5.921, 24.654], [4.515, 4.628, 24.282], [1.06, 3.081, 20.23], [0.713, 7.557, 19.038], [9.767, 5.922, 24.659], [2.765, 5.923, 24.656], [2.765, 8.733, 24.709], [8.026, 0.625, 22.699], [1.017, 5.875, 22.7], [9.767, 0.671, 24.656], [9.872, 6.312, 18.043], [9.768, 3.171, 21.158], [8.015, 3.154, 22.896], [5.041, 3.122, 18.802], [9.75, 9.277, 20.808], [7.466, 0.619, 17.65], [1.014, 8.403, 22.898], [4.286, 5.076, 16.646], [1.306, 6.338, 20.578], [2.763, 7.293, 23.184], [6.262, 7.292, 23.185], [1.015, 9.878, 24.284], [9.062, 7.597, 16.923], [5.584, 5.447, 19.943], [2.894, 2.587, 16.805], [4.519, 0.629, 22.698], [9.766, 3.481, 24.706], [8.015, 9.877, 24.284], [6.263, 3.482, 24.708], [1.017, 3.154, 22.895], [1.017, 4.627, 24.284], [7.82, 9.54, 20.884], [2.767, 3.481, 24.708], [2.866, 7.44, 21.14], [4.409, 3.714, 20.579], [6.264, 2.044, 23.183], [7.745, 2.961, 18.722], [9.86, 10.026, 17.974], [8.018, 4.627, 24.283], [4.228, 9.102, 20.792], [7.419, 6.825, 14.212], [0.4, 10.329, 16.208], [9.766, 2.04, 23.182], [4.516, 5.878, 22.698], [2.858, 2.396, 21.014], [5.786, 10.287, 20.36], [1.995, 10.403, 17.527], [8.097, 5.852, 19.202], [5.992, 2.47, 21.059], [0.853, 1.931, 13.532], [3.315, 0.928, 16.634], [9.793, 6.665, 21.219], [6.322, 6.578, 17.5], [0.358, 3.576, 14.803], [0.841, 5.267, 16.996], [-0.043, 3.719, 16.552], [0.008, 4.97, 19.673], [6.415, 8.192, 14.057], [4.056, 5.81, 15.09], [4.024, 6.477, 10.675], [0.465, 6.046, 13.117], [6.546, 4.356, 17.562], [7.598, 9.385, 13.19], [9.953, 1.75, 16.486], [0.397, 3.005, 18.274], [6.549, 9.082, 15.655], [5.746, 2.338, 13.59], [1.096, 7.642, 13.893], [6.174, 7.043, 19.223], [3.987, 9.164, 10.605], [5.286, 7.856, 12.573], [4.82, 7.414, 15.094], [1.063, 8.473, 15.515], [7.473, 5.866, 10.916]]}, "run_times": ["melt and quench of 2 cells with the learned potential PET-MAD, 64 runs (173 atoms): 2,274 to 6,916 s each on 4 vCPUs (AMD EPYC, Intel Xeon).", "r²SCAN relaxation in VASP, 128 runs (173 atoms): 1,358 to 14,206 s each on 16 vCPUs (AMD EPYC, Intel Xeon).", "HSE06 single point in VASP, 4 runs (173 atoms): 2,264 to 3,886 s each on 16 vCPUs (AMD EPYC, Intel Xeon)."]}